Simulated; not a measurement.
{"formula": "CsHoCdTe3", "space_group": "Cmcm", "property": "point defect", "of": {"defect": "Cs vacancy"}, "method": {"name": "HSE06 supercell at one k-point, with the atoms held where r²SCAN+rVV10 left them after a search in PBEsol, and corrected for its size", "program": "VASP 6.6.1, with our DFT code for the band gap and the permittivities, and pydefect 0.10.1 for the correction"}, "notes": ["Charges from +1 to −1 were calculated, in a supercell of 48 atoms whose images lie 10.7 Å apart. There, at one mean-value k-point, away from Γ, VASP relaxed five defect structures with PBEsol, and then, with r²SCAN+rVV10, the best at each charge that the defect held. A relaxation stops, often at its first step in the second functional, once it is predicted to gain under 4 meV more in the first or 8 meV in the second, and that gain is counted. One that runs out of steps may have up to 50 meV left. The size correction (after Kumagai and Oba) uses a static permittivity of 7.3 to 14.3 by axis.", "A shallow level's depth isn't the hybrid's own, since the model takes its mass and permittivity from the study in r²SCAN.", "The remaining notes are on the crystal's structure and ground state.", "Ho is calculated as trivalent, with its 4f electrons held in the core, so their moment and levels are left out. Its PAW file is pslibrary's, regenerated with an added f projector that was set by agreement with VASP.", "The gap in r²SCAN+rVV10 is typically 20 to 30% too narrow, by our tests.", "With spin–orbit coupling a gap in r²SCAN+rVV10 is usually too narrow, so it needn't be nearer the real one than the gap without.", "The ground state's values with spin–orbit coupling are our DFT code's without it, plus the changes that VASP finds in r²SCAN, since our DFT code can't add it with our PAW files that hold 4f electrons in the core."], "caution": "Some of these results are doubtful; see the notes after them.", "structure": {"cell": {"a": 4.476, "b": 16.729, "c": 11.731}, "sites": [["Cs", "4c", 0, 0.2512, 0.25], ["Ho", "4a", 0, 0, 0], ["Cd", "4c", 0, 0.5414, 0.25], ["Te", "4c", 0, 0.936, 0.25], ["Te", "8f", 0, 0.3758, 0.5442]], "relaxed_in": "r²SCAN+rVV10", "starting_structure": "a measured one from the Crystallography Open Database"}, "values": {"host_band_gap_eV": 2.19, "stable_charges": [0, -1], "transition_levels": [{"charges": "0/-1", "above_valence_band_eV": 0.05, "below_conduction_band_eV": 2.15, "kind": "shallow acceptor"}]}, "ground_state": {"method": "r²SCAN+rVV10", "program": "our DFT code", "energy_above_hull_meV_per_atom": 0, "magnetic_order_without_4f_moments": "none"}, "notes_on_the_results": {"notes": ["VASP then ran HSE06 on two of the defect's structures and on the perfect cell, with the atoms held. Those are the states that were stable in r²SCAN or might become so, and the hybrid hasn't tested any other charge. The valence-band top is the perfect cell's highest level, moved by r²SCAN's step from its k-point to the true top, and the gap of 2.2 eV is HSE06's by our DFT code. These values leave out spin–orbit coupling, which narrows the ground state's gap by 0.25 eV. The 4f electrons of Ho are held in the core, so any band edge, level or trapping that they would bring is left out.", "As the Fermi level rises through the gap, the defect's charge goes from 0 to −1. (0/−1) is shallow: no deeper state of its hole was found, and a hydrogen-like model with a calculated band mass of 0.43 free-electron masses binds it by roughly 0.046 eV. No positive state was found to be stable in the gap.", "Counting from the valence-band top, the study from r²SCAN+rVV10's energies, in the same gap, has (0/−1) shallow, about 0.046 eV from the valence-band top by a hydrogen-like model.", "At a charge of −1, its 8 nearest Te (at first 3.82 to 4.03 Å away) move by under 0.05 Å on average, its 2 nearest Cd (at first 4.16 Å away) move about 0.05 Å inwards, and its 2 nearest Cs (at first 4.48 Å away) move about 0.15 Å inwards.", "In HSE06 some of the charge is in a band at a charge of 0, so that state is left out.", "These further numbers aren't settled. A state at a charge of 0 isn't counted, since some of the charge is in a band. If it is counted, then by HSE06's own states, at 0 and −1, (0/−1) lies 0.07 eV above the valence-band top. The energy of so spread a hole depends on the cell. At its one k-point, the perfect crystal's highest filled level lies 0.16 eV below the valence-band top, and the hole gains up to 0.07 eV by exchange with itself.", "The remaining notes are on the crystal's structure and ground state.", "The ground state's band edges weren't searched for again with spin–orbit coupling, so its gap with that may be too wide."], "on_the_method": {"known_error": "This sort of defect wasn't checked systematically, but donors' levels deeper than 0.1 eV were 0.3 eV from measured ones on average, and anion vacancies' 0.5 eV."}}, "run_times": {"this_property": ["Our DFT code, r²SCAN single point, 2 runs (12 atoms): 14 s (24 k-points) and 29 s (120 k-points) on 4 vCPUs (Intel Xeon).", "Our DFT code, r²SCAN single point with band energies (12 atoms, 24 k-points, bands at 48 k-points): 6 s on 16 vCPUs (AMD EPYC).", "Our DFT code, r²SCAN single point with band energies, 2 runs (12 atoms): 20 s (24 k-points, bands at 8 k-points) and 31 s (81 k-points, bands at 4 k-points) on 4 vCPUs (Intel Xeon).", "Our DFT code, HSE06 single point with band energies (12 atoms, 24 k-points, bands at 1 k-point): 2.5 min on 16 vCPUs (AMD EPYC).", "Our DFT code, r²SCAN DFPT Γ-point phonons, permittivity and Born charges with their ground state (12 atoms, 48 k-points, 256-point k-mesh for the field's response in a reduced basis): 9.7 min on 16 vCPUs (AMD EPYC).", "pydefect, finite-size charge corrections, 6 runs: 2 to 4 s each on 4 vCPUs, summing to 14 s.", "Its runs, timed or not, include those on the perfect crystal, and the semilocal search for the defect's structures."]}}